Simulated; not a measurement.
{"material": "amorphous Zr₀.₆Ca₀.₄O₁.₆ on InGaP₂", "family": "amorphous insulators on silicon, germanium and other cubic channels", "design": {"channel": "InGaP2", "host": "Zr", "guest": "Ca", "share": 0.4, "nitrogen": 0}, "what": "one cell of amorphous Zr₀.₆Ca₀.₄O₁.₆", "formula": "Ca16Zr24O64", "method": "Quenched from the melt with the learned potential PET-MAD, which also gave the vibrations, and relaxed with its cell in r²SCAN (our DFT code). The gap with vibrations is from one snapshot, so its difference from the gap at rest is noisy. A gap is at Γ. It passes over one filled level for every 20 anions, and up to as many empty ones that are spread over fewer than ten atoms. The optical permittivity is from r²SCAN in VASP.", "check_against_measurements": {"summary": "This method failed its check, against internal photoemission from one group on 12 channels and photoemission from seven groups on silicon. Between channels, a change in the insulator's conduction edge over the channel's valence edge was 0.68 eV off (root mean square), where 0.5 was allowed and predicting no change gives 0.70. A change of insulator was 0.69 eV off for electrons, against 0.64, and 0.87 for holes, against 0.92. Without silica, both were about twice as far off as predicting no change. Against internal photoemission, the conduction edges of insulators other than silica lay 0.5 eV too low on silicon, on average, and 0.5 eV too high on germanium. Barriers for holes were 0.7 eV too high on average, and Al₂O₃'s and HfO₂'s on silicon 0.9 to 2.3 eV too high. Nine of the alloy channels weren't compared, SiGe among them. The channel's gap, which the barrier for electrons subtracts, is unchecked, as are the density, the permittivity and the bonds.", "properties": {}}, "caveats": ["By our own rule, a cell is partly crystallised if its cations' strongest Bragg peak is over half a perfect crystal's. Glassy ones have 0.15 to 0.4 of it, and some lie between.", "The hybrid's gaps of these glasses can miss those of real films by about 2 eV either way. Silica's is 9.9 eV against a measured 8.9 (Afanas'ev and Stesmans, 2000)."], "quench_ps": 13.8, "partly_crystallised": false, "density_g_cm3": 4.199, "optical_permittivity_zz": 3.823, "gap_ev": {"r2scan": 4.131, "hse06": 5.159, "dielectric_dependent_pbe0": 6.012, "dielectric_dependent_pbe0_with_vibrations": 5.653}, "cations": {"Ca": {"anions_around": 5.688, "median_bond_angstrom": 2.346}, "Zr": {"anions_around": 6.0, "median_bond_angstrom": 2.106}}, "largest_force_left_ev_angstrom": 0.044, "structure_from_learned_potential": {"lattice_angstrom": [[11.53, 0.0, 0.0], [0.0, 11.53, 0.0], [0.0, 0.0, 11.53]], "sites_fractional": [["O", 0.2804, 0.217, 0.0345], ["O", 0.6128, 0.2416, 0.7955], ["O", 0.7653, 0.9908, 0.0007], ["O", 0.7709, 0.7039, 0.9063], ["O", 0.8839, 0.447, 0.481], ["O", 0.6916, 0.8858, 0.7913], ["Zr", 0.3102, 0.273, 0.8745], ["Zr", 0.3797, 0.5581, 0.9367], ["Zr", 0.6562, 0.8954, 0.6209], ["O", 0.3582, 0.1697, 0.5069], ["Zr", 0.1441, 0.2409, 0.1503], ["O", 0.3393, 0.1208, 0.7881], ["O", 0.3388, 0.4095, 0.4489], ["Zr", 0.0538, 0.4165, 0.8936], ["Zr", 0.1225, 0.9305, 0.0259], ["O", 0.4479, 0.6975, 0.2701], ["Ca", 0.6259, 0.0526, 0.8698], ["Zr", 0.2393, 0.7994, 0.5251], ["O", 0.1495, 0.2896, 0.8133], ["O", 0.3695, 0.8839, 0.4453], ["Ca", 0.8418, 0.6814, 0.0823], ["Ca", 0.4155, 0.3075, 0.1506], ["Zr", 0.5684, 0.3957, 0.718], ["O", 0.5229, 0.5427, 0.8027], ["O", 0.1883, 0.8674, 0.2195], ["O", 0.2843, 0.9328, 0.9951], ["Ca", 0.3111, 0.5501, 0.2877], ["O", 0.1491, 0.7455, 0.9286], ["O", 0.723, 0.0554, 0.2331], ["O", 0.024, 0.3141, 0.0458], ["Ca", 0.3645, 0.9241, 0.8246], ["O", 0.1069, 0.4085, 0.4588], ["O", 0.7353, 0.4433, 0.6754], ["O", 0.5184, 0.642, 0.0247], ["Zr", 0.9691, 0.2687, 0.4947], ["O", 0.6226, 0.9383, 0.4489], ["Ca", 0.8507, 0.5811, 0.7743], ["O", 0.2, 0.4922, 0.9558], ["O", 0.0525, 0.5341, 0.7619], ["Ca", 0.8057, 0.9962, 0.3978], ["O", 0.0872, 0.863, 0.4539], ["O", 0.5191, 0.2373, 0.3107], ["O", 0.3407, 0.6534, 0.5285], ["Zr", 0.0009, 0.5174, 0.3636], ["Zr", 0.4481, 0.1704, 0.6478], ["Ca", 0.8744, 0.8828, 0.859], ["Ca", 0.3711, 0.8225, 0.1345], ["O", 0.6716, 0.4211, 0.3835], ["O", 0.3041, 0.633, 0.0855], ["O", 0.0419, 0.9901, 0.8832], ["Zr", 0.1292, 0.6315, 0.0654], ["O", 0.1119, 0.669, 0.5745], ["Zr", 0.4554, 0.6467, 0.6691], ["Zr", 0.7246, 0.5322, 0.5073], ["O", 0.6768, 0.7699, 0.1312], ["O", 0.8444, 0.1815, 0.4255], ["O", 0.5566, 0.7612, 0.5763], ["O", 0.9738, 0.7638, 0.7346], ["O", 0.0618, 0.233, 0.3114], ["O", 0.5454, 0.515, 0.5704], ["O", 0.5372, 0.9161, 0.9868], ["O", 0.4172, 0.3939, 0.9621], ["Zr", 0.5923, 0.5981, 0.2085], ["Ca", 0.8043, 0.2803, 0.7635], ["O", 0.7822, 0.2596, 0.1075], ["O", 0.1221, 0.1709, 0.5167], ["O", 0.4767, 0.763, 0.8039], ["Zr", 0.2294, 0.2695, 0.4026], ["O", 0.3009, 0.5979, 0.7636], ["Ca", 0.8835, 0.0914, 0.1188], ["Zr", 0.8562, 0.4053, 0.0782], ["O", 0.5403, 0.0211, 0.6776], ["Zr", 0.5089, 0.3691, 0.4208], ["O", 0.7295, 0.5239, 0.1212], ["O", 0.8083, 0.6628, 0.5946], ["O", 0.0109, 0.7804, 0.0987], ["O", 0.5625, 0.2824, 0.5684], ["Zr", 0.6468, 0.9395, 0.134], ["O", 0.9475, 0.2247, 0.6607], ["O", 0.8719, 0.404, 0.8906], ["Ca", 0.4366, 0.0627, 0.3581], ["O", 0.3926, 0.3351, 0.7196], ["Zr", 0.5206, 0.7991, 0.3937], ["O", 0.833, 0.9042, 0.574], ["O", 0.1165, 0.6193, 0.2514], ["O", 0.9265, 0.4444, 0.2362], ["O", 0.9383, 0.6851, 0.39], ["O", 0.5085, 0.9183, 0.2441], ["Zr", 0.6067, 0.7602, 0.9243], ["Ca", 0.7202, 0.2495, 0.2913], ["Zr", 0.9438, 0.7648, 0.5584], ["Ca", 0.099, 0.1198, 0.7187], ["O", 0.2378, 0.8372, 0.6919], ["Ca", 0.2241, 0.4904, 0.5979], ["O", 0.9824, 0.5484, 0.0173], ["O", 0.4858, 0.4668, 0.2465], ["O", 0.9432, 0.9377, 0.2748], ["O", 0.6496, 0.659, 0.3708], ["Zr", 0.0415, 0.7981, 0.2784], ["Ca", 0.1131, 0.0383, 0.3321], ["O", 0.0831, 0.073, 0.1238], ["Zr", 0.1348, 0.6945, 0.7638], ["O", 0.2728, 0.1454, 0.2845], ["O", 0.2423, 0.3671, 0.2337]]}, "structure_after_r2scan": {"lattice_angstrom": [[11.708, 0.324, 0.071], [0.324, 11.563, 0.146], [0.071, 0.146, 11.272]], "sites_fractional": [["O", 0.2902, 0.2163, 0.0414], ["O", 0.6213, 0.2383, 0.7961], ["O", 0.7482, 0.9859, 0.9962], ["O", 0.77, 0.6931, 0.917], ["O", 0.8799, 0.4473, 0.4654], ["O", 0.6792, 0.867, 0.7926], ["Zr", 0.3279, 0.2687, 0.8766], ["Zr", 0.3843, 0.5606, 0.938], ["Zr", 0.6649, 0.8803, 0.6153], ["O", 0.3575, 0.1724, 0.5151], ["Zr", 0.1507, 0.2376, 0.154], ["O", 0.3951, 0.1167, 0.8096], ["O", 0.3371, 0.4116, 0.4508], ["Zr", 0.0691, 0.418, 0.8887], ["Zr", 0.1145, 0.9314, 0.0308], ["O", 0.45, 0.6957, 0.2711], ["Ca", 0.6093, 0.0448, 0.8604], ["Zr", 0.236, 0.807, 0.5252], ["O", 0.1669, 0.2817, 0.8131], ["O", 0.3646, 0.8905, 0.4482], ["Ca", 0.8429, 0.6685, 0.0998], ["Ca", 0.4126, 0.3124, 0.1532], ["Zr", 0.5751, 0.3917, 0.7143], ["O", 0.5219, 0.5338, 0.8016], ["O", 0.1806, 0.8665, 0.2129], ["O", 0.2709, 0.9392, 0.9876], ["Ca", 0.3103, 0.5592, 0.2888], ["O", 0.1452, 0.7539, 0.9302], ["O", 0.7097, 0.0576, 0.2267], ["O", 0.0397, 0.329, 0.0496], ["Ca", 0.3642, 0.9173, 0.8258], ["O", 0.1057, 0.4105, 0.4699], ["O", 0.7374, 0.4411, 0.6751], ["O", 0.5216, 0.6277, 0.0327], ["Zr", 0.9652, 0.2714, 0.4877], ["O", 0.6314, 0.9157, 0.4358], ["Ca", 0.8546, 0.578, 0.7786], ["O", 0.2051, 0.4975, 0.953], ["O", 0.0657, 0.5308, 0.7491], ["Ca", 0.7994, 0.0023, 0.3954], ["O", 0.0814, 0.8678, 0.4525], ["O", 0.5161, 0.2393, 0.3144], ["O", 0.3413, 0.6598, 0.5247], ["Zr", 0.0066, 0.5203, 0.3589], ["Zr", 0.4642, 0.1728, 0.644], ["Ca", 0.864, 0.8711, 0.8701], ["Ca", 0.3675, 0.826, 0.1318], ["O", 0.6647, 0.433, 0.3679], ["O", 0.3007, 0.638, 0.0839], ["O", 0.012, 0.9953, 0.8997], ["Zr", 0.1267, 0.6313, 0.0629], ["O", 0.1167, 0.678, 0.5764], ["Zr", 0.4524, 0.6448, 0.6699], ["Zr", 0.723, 0.534, 0.5023], ["O", 0.673, 0.7644, 0.1328], ["O", 0.848, 0.1839, 0.4158], ["O", 0.5475, 0.7626, 0.5838], ["O", 0.9674, 0.755, 0.7409], ["O", 0.0588, 0.2519, 0.3153], ["O", 0.5447, 0.5146, 0.5651], ["O", 0.5282, 0.9088, 0.9902], ["O", 0.4197, 0.3917, 0.9634], ["Zr", 0.5944, 0.585, 0.2147], ["Ca", 0.809, 0.2746, 0.7779], ["O", 0.8073, 0.2593, 0.1091], ["O", 0.1192, 0.1671, 0.5176], ["O", 0.4648, 0.746, 0.8221], ["Zr", 0.2278, 0.2741, 0.4091], ["O", 0.3005, 0.6005, 0.7633], ["Ca", 0.8774, 0.0759, 0.108], ["Zr", 0.8683, 0.4058, 0.0716], ["O", 0.5673, 0.0257, 0.653], ["Zr", 0.5061, 0.3769, 0.4177], ["O", 0.7282, 0.5126, 0.1179], ["O", 0.8026, 0.6672, 0.5915], ["O", 0.0001, 0.7803, 0.1007], ["O", 0.5719, 0.2818, 0.5616], ["Zr", 0.6379, 0.9358, 0.136], ["O", 0.9438, 0.2268, 0.659], ["O", 0.8883, 0.4009, 0.8858], ["Ca", 0.4324, 0.0645, 0.3601], ["O", 0.401, 0.335, 0.7172], ["Zr", 0.5152, 0.7965, 0.3947], ["O", 0.8364, 0.9054, 0.5736], ["O", 0.1208, 0.6232, 0.2539], ["O", 0.9324, 0.4877, 0.2156], ["O", 0.9428, 0.6871, 0.3913], ["O", 0.4964, 0.9196, 0.2426], ["Zr", 0.6065, 0.7505, 0.9352], ["Ca", 0.7147, 0.2504, 0.2829], ["Zr", 0.9427, 0.762, 0.5609], ["Ca", 0.0907, 0.1229, 0.7201], ["O", 0.2296, 0.8432, 0.6953], ["Ca", 0.2255, 0.4918, 0.6027], ["O", 0.9871, 0.5596, 0.9937], ["O", 0.4777, 0.4664, 0.245], ["O", 0.9382, 0.9451, 0.2704], ["O", 0.6507, 0.6587, 0.3741], ["Zr", 0.0379, 0.8019, 0.279], ["Ca", 0.1023, 0.045, 0.3395], ["O", 0.0798, 0.0808, 0.127], ["Zr", 0.1343, 0.6937, 0.7661], ["O", 0.2637, 0.143, 0.292], ["O", 0.2406, 0.368, 0.239]]}, "run_times": ["r²SCAN and HSE06 on the channel's crystal in our DFT code (8 atoms): 85 s on 16 vCPUs (Intel Xeon).", "melt, quench and vibrations of the glass with PET-MAD, 6 runs (104 atoms): 931 to 984 s each on 4 vCPUs (Intel Xeon).", "r²SCAN relaxation of the glass in our DFT code, 6 runs (104 atoms): 106 to 472 s each on 16 vCPUs (AMD EPYC, Intel Xeon).", "levels of the glass in our DFT code, once with HSE06 and twice with dielectric-dependent PBE0, 6 runs (104 atoms): 231 to 384 s each on 16 vCPUs (AMD EPYC).", "melt and quench of the insulator on the channel with PET-MAD, 10 runs (230 atoms): 669 to 1,223 s each on 16 vCPUs (AMD EPYC, Intel Xeon).", "r²SCAN relaxation of the stack in our DFT code, 10 runs (230 atoms): 146 to 464 s each on 16 vCPUs (AMD EPYC, Intel Xeon)."]}